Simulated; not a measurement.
{"formula": "Ca2NiSbO6", "space_group": "P-1", "property": "effective masses", "method": {"name": "r²SCAN+U without spin–orbit coupling or phonons, as the bare bands' conductivity masses, averaged over each edge's carriers at 300 K", "program": "The DFT code and BoltzTraP2 26.3.1"}, "notes": ["A carrier's mass is the harmonic mean over directions.", "The distance to the next band is the least at one k-point, among the states within 0.1 eV of the edge.", "A density-of-states mass is that of one band with both spins which would hold as many carriers.", "The moments are held in their order, which a real crystal may have lost at 300 K. Another order, even of nearly the same energy, can halve or double a heavy mass.", "These masses can depend strongly on the U, and with the same U two codes differed by a quarter in one of our tests. Real carriers in such a crystal may hop as small polarons, which are left out.", "Coordinates of k are in the reciprocal axes of the conventional cell.", "The remaining notes are on the crystal's structure and ground state.", "In our tests on oxides, the gap in r²SCAN with a U missed measured ones by 0.5 eV on average, and was about as often too wide as too narrow.", "r²SCAN+U can choose the wrong magnetic order, or give one to a crystal that really has none.", "With a U, an order of the d orbitals can distort a crystal far more than it really does."], "caution": "Some of these results are doubtful; see the notes after them.", "values": {"electron_mass_mₑ": 4.0, "electron_masses_by_direction_mₑ": {"at 8° from [10−1]": 3.0, "at 3° from b": 4.0, "at 25° from [101]": 6.1}, "electron_density_of_states_mass_mₑ": 6.5, "effective_density_of_conduction_states_at_300_K_per_cm3": 4.1e+20, "conduction_bottom_at": "near k = (0.36, 0.12, 0.23)", "distance_to_the_next_conduction_band_of_its_spin_eV": 0.0, "distance_to_the_conduction_bottom_of_the_other_spin_eV": 1.42, "hole_mass_mₑ": 1.2, "hole_masses_by_direction_mₑ": {"at 11° from [110]": 0.59, "at 14° from [1−10]": 2.5, "at 13° from the normal to the ab plane": 2.9}, "hole_density_of_states_mass_mₑ": 0.95, "effective_density_of_valence_states_at_300_K_per_cm3": 2.3e+19, "valence_top_at": "Γ", "distance_to_the_next_valence_band_of_its_spin_eV": 0.14, "distance_to_the_valence_top_of_the_other_spin_eV": 0.38}, "structure": {"cell": {"a": 5.45, "b": 5.572, "c": 7.517, "alpha": 89.47, "beta": 89.76, "gamma": 86.6}, "sites": [["Ca", "2i", 0.0056, 0.5525, 0.2494], ["Ca", "2i", 0.4858, 0.0509, 0.2495], ["Ni", "1a", 0, 0, 0], ["Ni", "1h", 0.5, 0.5, 0.5], ["Sb", "1b", 0, 0, 0.5], ["Sb", "1e", 0.5, 0.5, 0], ["O", "2i", 0.0917, 0.0275, 0.7556], ["O", "2i", 0.1917, 0.28, 0.4539], ["O", "2i", 0.2156, 0.308, 0.0426], ["O", "2i", 0.2947, 0.8025, 0.0463], ["O", "2i", 0.3033, 0.7903, 0.45], ["O", "2i", 0.408, 0.5323, 0.7438]], "relaxed_in": "r²SCAN+U (U = 2.4 eV on Ni)", "starting_structure": "a calculated one from the Alexandria database"}, "ground_state": {"method": "r²SCAN+U", "program": "dft", "energy_above_hull_meV_per_atom": 44, "magnetic_order": "ferromagnetic", "kind_of_order_is_decided_in_this_method": false}, "notes_on_the_results": {"notes": ["HSE06 puts the conduction bottom near k = (0.25, 0.25, 0), so the electrons' masses may differ from these.", "The gap of these bands, 0.56 eV, is well under HSE06's, 1.71, but HSE06 can overstate the gaps of such compounds, so either may be the nearer.", "The real crystal may be a metal, without these band edges.", "A check of the slopes at some points suggests that the interpolation makes the electrons about 8% too heavy.", "The remaining notes are on the crystal's structure and ground state.", "The crystal's relaxation began in space group P2_1/c with 20 atoms in the primitive cell, and didn't keep that symmetry.", "The magnetic order is undecided, since the lowest states are too close to rank with confidence.", "The gap depends on the order: in r²SCAN+U and on the same k-points, another state, with opposed spins and no net moment, has a gap that is 0.17 eV wider."], "on_the_method": {"known_error": "We have no test on magnets or on bands as narrow as its electrons', whose masses depend strongly on the functional and the U, and whose real carriers often hop as small polarons."}}, "run_times": {"this_property": ["r²SCAN+U single point with band energies, 6 runs (20 atoms, 168 k-points, spin-polarised): from 25 s (bands at 1 k-point) to 78 s (bands at 306 k-points) on 16 vCPUs (AMD EPYC), summing to 4.7 min.", "BoltzTraP2, band interpolation and Boltzmann transport (20 atoms, 6 bands, 658 irreducible k-points): 8 s on 4 vCPUs (AMD EPYC).", "Together these used 76 vCPU-minutes."]}}